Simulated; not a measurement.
{"formula": "K2HgZrI6", "space_group": "R3", "property": "electric field gradients and quadrupole couplings", "method": {"name": "r²SCAN+rVV10", "program": "dft", "known_error": "These runs use's own PAW data, which differ from the ground state's."}, "notes": ["The gradients are for atoms at rest. Vzz is the tensor's principal value of largest size. A coupling is the size of eQVzz/h, for the isotope's tabulated quadrupole moment Q (Stone, IAEA, INDC(NDS)-0833, 2021). A site's number counts its element's sites in the structure's order.", "Spin–orbit coupling is left out, which can move the gradients at and beside Hg and I. In our tests it moved some heavy elements' by next to nothing, and Bi's in Bi₂Se₃ by over half.", "We haven't compared a gradient at Hg with measurement, so the known error doesn't cover it.", "The remaining notes are on the crystal's structure and ground state.", "The gap of a halide in r²SCAN+rVV10 is typically 25 to 35% too narrow, by our tests."], "caution": "The crystal's structure or ground state is in some doubt; see the notes after the results.", "structure": {"cell": {"a": 8.838, "c": 19.234}, "sites": [["K", "3a", 0, 0, 0], ["K", "3a", 0, 0, 0.4455], ["Hg", "3a", 0, 0, 0.1991], ["Zr", "3a", 0, 0, 0.6793], ["I", "9b", -0.0013, 0.7351, 0.593], ["I", "9b", 0.052, 0.4186, 0.4326]], "relaxed_in": "r²SCAN+rVV10", "starting_structure": "a calculated one from the Alexandria database"}, "values": {"sites": {"K1": {"Vzz_1e21_V_per_m2": 0.45, "asymmetry": 0.0, "isotope": "39K", "quadrupole_coupling_size_MHz": 0.654, "highest_NQR_line_MHz": 0.327}, "K2": {"Vzz_1e21_V_per_m2": 0.89, "asymmetry": 0.0, "isotope": "39K", "quadrupole_coupling_size_MHz": 1.29, "highest_NQR_line_MHz": 0.647}, "Hg": {"Vzz_1e21_V_per_m2": 5.72, "asymmetry": 0.0, "Vzz_axis": "along c (towards a neighbouring K)", "isotope": "201Hg", "quadrupole_coupling_size_MHz": 53.5, "highest_NQR_line_MHz": 26.8}, "Zr": {"Vzz_1e21_V_per_m2": 0.42, "asymmetry": 0.0, "isotope": "91Zr", "quadrupole_coupling_size_MHz": 1.77, "highest_NQR_line_MHz": 0.532}, "I1": {"Vzz_1e21_V_per_m2": 21.2, "asymmetry": 0.2, "isotope": "127I", "quadrupole_coupling_size_MHz": 352, "highest_NQR_line_MHz": 105}, "I2": {"Vzz_1e21_V_per_m2": 22.6, "asymmetry": 0.2, "isotope": "127I", "quadrupole_coupling_size_MHz": 375, "highest_NQR_line_MHz": 112}}}, "ground_state": {"method": "r²SCAN+rVV10", "program": "dft", "energy_above_hull_meV_per_atom": 99, "magnetic_order": "none"}, "notes_on_the_results": {"notes": ["The remaining notes are on the crystal's structure and ground state.", "The crystal's relaxation moved far from the starting structure."]}, "run_times": {"this_property": ["r²SCAN+rVV10 single point with electric field gradients (10 atoms, 98 k-points): 47 s on 4 vCPUs (Intel Xeon)."]}}